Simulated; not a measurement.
{"formula": "La3RuAg", "space_group": "P-1", "property": "Bader charges", "method": {"name": "r²SCAN, with Bader's analysis of the density", "program": "our DFT code", "known_error": "In our tests on over 100 crystals, our DFT code's and VASP's mean charges of an element differed by 0.01 e in the median, and by about 0.3 e at most, in perchlorates, where our DFT code's match a calculation with all the electrons."}, "notes": ["Sites are numbered by element in the order of the structure's list, and are given only where an element's atoms differ by 0.05 e or more.", "A Bader charge is not an oxidation state: in a salt it's usually smaller, and in an alloy it also counts how the atoms share the space.", "Our own script averages the atoms' charges, and gives any maximum of the density on a bond between two like atoms of a non-metal or metalloid to those atoms.", "Electrons between the atoms, as in an electride, count as an atom's unless the density has a maximum there."], "caution": "The crystal's structure or ground state is in some doubt; see the notes after the results.", "values": {"mean_charges_e": {"La": 1.01, "Ru": -1.71, "Ag": -1.33}, "charges_of_unlike_sites_e": {"La1": 1.08, "La2": 1.0, "La3": 0.95}, "mean_basin_volumes_Å3": {"La": 27.7, "Ru": 28.3, "Ag": 34.8}}, "structure": {"cell": {"a": 5.935, "b": 6.851, "c": 8.642, "alpha": 66.49, "beta": 76.38, "gamma": 65.73}, "sites": [["La", "2i", 0.0581, 0.1511, 0.1264], ["La", "2i", 0.3522, 0.1941, 0.676], ["La", "2i", 0.3949, 0.4638, 0.2284], ["Ru", "2i", 0.4148, 0.8492, 0.9602], ["Ag", "2i", 0.105, 0.763, 0.515]], "relaxed_in": "r²SCAN", "starting_structure": "a calculated one from the Alexandria database"}, "ground_state": {"method": "r²SCAN", "program": "our DFT code", "energy_above_hull_meV_per_atom": 39, "magnetic_order": "none"}, "notes_on_the_results": {"notes": ["The remaining notes are on the crystal's structure and ground state.", "The crystal lies 39 meV per atom above another structure of this formula, one from Alexandria in space group Pnma."]}, "run_times": {"this_property": ["Our DFT code, r²SCAN single point with Bader charges (10 atoms, 360 k-points): 18 s on 16 vCPUs (AMD EPYC)."]}}